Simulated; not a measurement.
{"formula": "FePt", "space_group": "P4/mmm", "property": "relaxed structure and ground state", "method": {"name": "r²SCAN", "program": "VASP 6.6.1", "in_general": "The crystal is relaxed with density functional theory in VASP, a plane-wave PAW code, using r²SCAN, a meta-GGA functional, with spin. DFT starts from a learned potential's guess (PET-MAD or PET-OMat) where that lies near the starting structure, and from the starting structure too where the guess goes far. A few collinear magnetic orders are tried wherever a moment survives, and the relaxation keeps the starting symmetry unless such an order lowers it. All this is at 0 K, for perfectly ordered crystals, without zero-point energy, spin–orbit coupling, a Hubbard U or long-range dispersion forces. VASP gives the energies, forces and stresses, and our own optimiser moves the atoms and the cell, with the stress corrected for the finite cutoff.", "caveats": ["In our tests r²SCAN made most magnetic metals' net moments too large, a few by over half. A weak moment can be several times too large, and even a large one may not be real.", "r²SCAN puts the magnetic metals Cr, Fe and Co too low in energy beside many of their compounds, so one that has been made can seem unstable, most of all where that element is among its competing phases. In our tests, the formation energies of CoSb, Co₂P, Zr₂Co, HfCo₂, FeGe, FeSi and Cr₃Si lay about 0.1 to 0.2 eV per atom above measured ones, but those of Pt's alloys with Cr or Fe (CrPt₃, FePt, FePt₃ and Fe₃Pt) lay about as far below."]}, "notes": ["r²SCAN puts the magnetic metals Cr, Fe and Co too low in energy beside many of their compounds, so one that has been made can seem unstable, most of all where that element is among its competing phases. In our tests, the formation energies of CoSb, Co₂P, Zr₂Co, HfCo₂, FeGe, FeSi and Cr₃Si lay about 0.1 to 0.2 eV per atom above measured ones, but those of Pt's alloys with Cr or Fe (CrPt₃, FePt, FePt₃ and Fe₃Pt) lay about as far below.", "In our tests r²SCAN made most magnetic metals' net moments too large, a few by over half. A weak moment can be several times too large, and even a large one may not be real."], "values": {"volume_Å3_per_atom": 13.91, "density_g_per_cm3": 14.98, "formation_energy_eV_per_atom": -0.341, "cohesive_energy_eV_per_atom": 5.5, "band_gap_eV": 0.0, "magnetic_order": "ferromagnetic", "net_spin_moment_μB_per_formula_unit": 3.58, "largest_atomic_spin_moment_μB": 3.3}, "structure": {"cell": {"a": 2.733, "c": 3.725}, "sites": [["Fe", "1a", 0, 0, 0], ["Pt", "1d", 0.5, 0.5, 0.5]], "relaxed_in": "r²SCAN", "starting_structure": "a measured one from the Crystallography Open Database", "before_relaxation": {"space_group": "P4/mmm", "cell": {"a": 2.722, "c": 3.7}, "sites": [["Fe", "1a", 0, 0, 0], ["Pt", "1d", 0.5, 0.5, 0.5]]}}, "measured": ["Measured at an unlisted temperature: a = 2.722 Å and c = 3.700 Å (Yuasa et al., Journal of the Physical Society of Japan 63, 3129, 1994; COD 1540807). The relaxed volume is 1.5% larger."], "notes_on_the_results": {"notes": ["Relaxed FePt: space group P4/mmm, 2 atoms in the primitive cell, 13.91 Å³ per atom, 14.98 g/cm³", "Neighbours: Fe has 8 Pt at 2.68 Å and 4 Fe at 2.73 Å [cuboctahedron]. Pt has 8 Fe at 2.68 Å and 4 Pt at 2.73 Å [cuboctahedron].", "Formation energy: −0.341 eV per atom, from ferromagnetic bcc Fe (space group Im-3m) and fcc Pt (space group Fm-3m).", "Cohesive energy: 5.50 eV per atom, from free atoms. The elements' own are Fe 4.66, Pt 5.65. These all leave out spin–orbit coupling, which usually lowers a free atom's energy more than a bound one's, and so would probably lower the crystal's cohesive energy by up to about 0.30 eV per atom.", "Magnetism: ferromagnetic, with a net moment of 3.58 μB per formula unit (μ₀M = 1.501 T). The moments within atomic spheres, whose radii are about 0.4 of each atom's shortest bond and so grow with it, are Fe 3.30, Pt 0.41 μB.", "This is the lowest state found from ten collinear starts. On the structure relaxed from parallel spins, rougher runs with fewer k-points give the states these energies in meV per Fe, by the share of Fe–Fe pairs that are opposed: parallel, 0; none at 2.74 Å, half at 3.72 Å and none at 3.87 Å, +21; none at 2.74 Å, all at 3.72 Å and none at 3.87 Å, +24; half at 2.74 Å, none at 3.72 Å and all at 3.87 Å, +53; all at 2.74 Å, all at 3.72 Å and none at 3.87 Å, +77. With each relaxed and with the full k-points, the best other state of short period lies 26 meV per Fe higher. An order that turns over less often, as with two layers up and two down, or unevenly, as with one spin in four, lies closer to parallel spins, at +21 meV per Fe in the rougher runs, but isn't counted as the best other state. The list leaves out further states, from +171 up.", "Band gap (r²SCAN): none, so it is a metal. The density of states at the Fermi level, averaged over about 0.1 eV, is 0.62 per eV per atom. Its spin polarisation is 56%, in favour of the minority spin."]}, "run_times": {"this_calculation": ["VASP, r²SCAN single point, 15 runs (light settings): from 43 s (2 atoms, 150 k-points, spin-polarised) to 9.1 min (8 atoms, 392 k-points, spin-polarised) on 4 vCPUs, summing to 30 min.", "VASP, r²SCAN single point (8 atoms, 360 k-points, spin-polarised, light settings): 6.0 min on 16 vCPUs (Intel Xeon).", "The learned potential PET-OMat, finite-difference Hessian to precondition DFT's relaxation, 6 runs: from 8 s (2 atoms) to 10 s (4 atoms) on 4 vCPUs, summing to 58 s.", "VASP, r²SCAN relaxation, 6 runs (spin-polarised): from 3.7 min (2 atoms, 3,872 k-points, 2 steps) to 16 min (4 atoms, 360 k-points, 5 steps) on 16 vCPUs, summing to 40 min.", "VASP, r²SCAN single point with band energies (2 atoms, 3,872 k-points, bands at 366 k-points, spin-polarised): 2.3 min on 16 vCPUs (AMD EPYC).", "Together these used 15 vCPU-hours."]}}